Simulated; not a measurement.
{"formula": "ScRuRhGa", "space_group": "Pmmm", "property": "electric field gradients and quadrupole couplings", "method": {"name": "r²SCAN", "program": "dft", "known_error": "In our tests on 74 crystals, 83 quadrupole couplings of various elements lay typically 10% from the measured ones, and within 25% four times in five, though small ones can be far off."}, "notes": ["The gradients are for atoms at rest. Vzz is the tensor's principal value of largest size. A coupling is the size of eQVzz/h, for the isotope's tabulated quadrupole moment Q (Stone, IAEA, INDC(NDS)-0833, 2021)."], "caution": "Some of these results are doubtful; see the notes after them.", "values": {"sites": {"Sc": {"Vzz_1e21_V_per_m2": -1.06, "asymmetry": 0.24, "isotope": "45Sc", "quadrupole_coupling_size_MHz": 5.64, "highest_NQR_line_MHz": 1.2}, "Ru": {"Vzz_1e21_V_per_m2": 3.27, "asymmetry": 0.73, "isotope": "101Ru", "quadrupole_coupling_size_MHz": 36.3, "highest_NQR_line_MHz": 10.0}, "Rh": {"Vzz_1e21_V_per_m2": -8.0, "asymmetry": 0.15}, "Ga": {"Vzz_1e21_V_per_m2": -4.2, "asymmetry": 0.67, "Vzz_axis": "along b", "isotope": "69Ga", "quadrupole_coupling_size_MHz": 17.4, "highest_NQR_line_MHz": 9.33}}}, "structure": {"cell": {"a": 3.188, "b": 4.273, "c": 4.326}, "sites": [["Sc", "1a", 0, 0, 0], ["Ru", "1d", 0.5, 0, 0.5], ["Rh", "1f", 0.5, 0.5, 0], ["Ga", "1g", 0, 0.5, 0.5]], "relaxed_in": "r²SCAN", "starting_structure": "a calculated one from the Alexandria database"}, "ground_state": {"method": "r²SCAN", "program": "dft", "energy_above_hull_meV_per_atom": 0, "magnetic_order": "none"}, "notes_on_the_results": {"notes": ["By Löwdin's projections, Ga's p orbital along the axis of Vzz holds 0.86 electrons, and the two across it 0.77 each on average. These counts move charge from anions to cations, so they compare only between sites with like neighbours, and to about 0.03 electron. In our tests an imbalance of under 0.2 electron followed the gradient poorly.", "At Sc, Ru and Rh, a coarser mesh of k-points may change the gradient by up to a quarter, or by 0.04 × 10²¹ V/m² where it is small."]}, "run_times": {"this_property": ["r²SCAN single point with electric field gradients, 2 runs (4 atoms): 14 s (6,552 k-points) and 29 s (16,224 k-points) on 16 vCPUs (AMD EPYC).", "r²SCAN single point (4 atoms, 3,388 k-points): 36 s on 4 vCPUs (AMD EPYC).", "Together these used 14 vCPU-minutes."]}}